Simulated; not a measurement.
{"formula": "Tl2YBiS4", "space_group": "P2/m", "property": "refractive index and optical absorption", "method": {"name": "r²SCAN with spin–orbit coupling, by independent particles, with the shift that would give HSE06's gap without the coupling, and without excitons, local fields or phonons", "program": "dft", "known_error": "In our tests it missed 15 measured gaps of compounds of Tl, Pb or Bi by 0.4 eV on average, mostly too low, and eight refractive indices were 4% too high."}, "notes": ["Each transition is smeared by 0.1 eV, which limits how well an onset is placed.", "The remaining notes are on the crystal's structure and ground state.", "The ground state's two gaps alone don't show whether spin–orbit coupling has inverted the bands.", "Without spin–orbit coupling, the gap in r²SCAN+rVV10 of a compound of Pb, Bi or Po can be far wider than the real one, as it is in PbTe and Bi₂Te₃.", "With spin–orbit coupling a gap in r²SCAN+rVV10 is usually too narrow, unless the bands are inverted, so it needn't be nearer the real one than the gap without."], "caution": "Some of these results are doubtful; see the notes after them.", "structure": {"cell": {"a": 7.036, "b": 4.038, "c": 7.758, "beta": 107.4}, "sites": [["Tl", "1a", 0, 0, 0], ["Tl", "1e", 0.5, 0.5, 0], ["Y", "1f", 0, 0.5, 0.5], ["Bi", "1g", 0.5, 0, 0.5], ["S", "2m", 0.2275, 0, 0.7028], ["S", "2n", 0.2565, 0.5, 0.2921]], "relaxed_in": "r²SCAN+rVV10", "starting_structure": "a calculated one from the Alexandria database"}, "values": {"refractive_index_at_long_wavelengths": 3.2, "electronic_permittivity": 10.3, "refractive_index_at_589_nm": 3.8, "refractive_index_at_589_nm_by_polarisation": {"along b": 3.7, "nearly perpendicular to the bc plane": 3.79, "at 8° from c": 3.91}, "birefringence_at_long_wavelengths": 0.128, "birefringence_at_589_nm": 0.209, "abbe_number": null, "onset_of_direct_absorption_at_1_per_μm_eV": 1.26, "onset_above_band_gap_eV": 0.41, "onset_of_direct_absorption_at_10_per_μm_eV": 2.02, "direct_absorption_at_589_nm_per_μm": 13, "efficiency_of_an_ideal_solar_cell_0.5_μm_thick_by_direct_absorption_percent": 19.1}, "ground_state": {"method": "r²SCAN+rVV10", "program": "dft", "energy_above_hull_meV_per_atom": 0, "magnetic_order": "none"}, "notes_on_the_results": {"notes": ["Every transition is moved up by 0.21 eV, which without the coupling would make the least direct gap 1.72 eV, as in HSE06. The coupling narrows r²SCAN's least direct gap by 0.62 eV, to 0.89 eV, which the shift makes 1.10 eV. It narrows r²SCAN's band gap by 0.46 eV, and the same change turns the 1.31 eV in HSE06 into 0.85 eV.", "The polarisations' onsets lie close together: their spread, from where one reaches 1 per μm to where all do, is 0.03 eV.", "Up to 8 eV, the mean ε₂, smoothed by 0.1 eV, has peaks of 11 at 2.9 eV and 13 at 4.3 eV.", "Light of 589 nm lies above the direct gap, so the index there is the real part of a complex one, which we haven't tested and which can change fast with the wavelength. The mean index rises by 0.2533 from 656 to 486 nm, for an Abbe number of 11.0, which doesn't count, since the crystal absorbs at or near those wavelengths.", "Sunlight (AM1.5G) offers 52.3 mA/cm² above the band gap of 0.85 eV, of which a film 500 nm thick on a mirror, with no reflection at its front, absorbs 37.4 by direct transitions. With only the radiative loss of a perfect absorber with that gap, a film's efficiency would be 19.1%.", "Without the coupling, by the same functional and shift, absorption would reach 1 per μm at 1.88 eV, which is 0.57 eV above its band gap of 1.31 eV; the spread between polarisations would be 0.26 eV; at 589 nm the absorption would be 2.9 per μm and the index 3.59; a film's efficiency would be 16.4%."]}, "run_times": {"this_property": ["r²SCAN single point, 2 runs (8 atoms): 7 s (48 k-points) and 14 s (200 k-points) on 4 vCPUs (Intel Xeon).", "r²SCAN single point with band energies, 3 runs (8 atoms, 48 k-points): from 8 s (bands at 11 k-points) to 16 s (bands at 37 k-points) on 4 vCPUs, summing to 35 s.", "HSE06 single point with band energies (8 atoms, 72 k-points, bands at 3 k-points): 12 s on 16 vCPUs (AMD EPYC).", "r²SCAN+SOC single point with band energies (8 atoms, 48 k-points, with a search for the band edges over many further k-points): 6 s on 16 vCPUs (AMD EPYC).", "r²SCAN+SOC single point with independent-particle optics (8 atoms, 270 k-points, 2,160-point k-mesh for the optics, 164 bands): 3.7 min on 16 vCPUs (AMD EPYC).", "r²SCAN single point with independent-particle optics (8 atoms, 270 k-points, 2,160-point k-mesh for the optics, 82 bands): 29 s on 16 vCPUs (AMD EPYC).", "r²SCAN single point with independent-particle optics (8 atoms, 80 k-points, 82 bands, k·p interpolation between the k-points): 91 s on 4 vCPUs (Intel Xeon).", "Together these used 81 vCPU-minutes."]}}